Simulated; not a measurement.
{"formula": "Ba3Cu2Zn2P4", "space_group": "P-3m1", "property": "orbital make-up of the electronic states", "method": {"name": "r²SCAN, with Löwdin's projections of the states", "program": "our DFT code", "known_error": "In our tests on 61 crystals, our DFT code and VASP agreed within 0.05 eV on a centre and 1 point on a share nine times in ten, but another choice of orbitals often changes a share by 10 to 60% of itself, and typically moves a centre by 0.1 eV, or by 0.3 for an early metal's d and 0.7 for a metal's p."}, "notes": ["Our DFT code projects the states on free atoms' orbitals, made orthogonal by Löwdin's method, and our own script averages over energy, so counts and shares are approximate.", "A shell's centre is the mean energy of the middle 80% of its filled states, over all its element's atoms, and its marks are the means around their 10% and 90% points. Its count includes its share of the bonds, so a formally empty shell has one too.", "In our tests against measurement (in arXiv:1505.05245 and arXiv:2007.11150), r²SCAN put the d states of Zn and Cd 1.6 to 3.2 eV too high.", "Energies are from the Fermi level, and states are counted down to −12 eV, or −17 for Ba 5p, Zn 3d and P 3p. A shell may have gaps between its marks, so its centre is a mean and needn't be a level. Weight in a distant band can pull a mark far out, and the centre too.", "Densities of states are of both spins, and are converged to about 5%, except beside narrow peaks and in dips. Those at the Fermi level are averaged over about 0.1 eV, so beside a steep edge they take in its tail.", "The rest of the states lies in shells that aren't named, such as most elements' outer s, or in no orbital, as between the atoms. Most metals' empty p shells aren't projected on, so their neighbours' counts and shares take in part of that weight.", "The empty d shell of Ba is projected on for the shares, and not for the counts.", "The d shell of Ba is wide enough to take in part of the neighbours' states, so its weight at the Fermi level can be too high.", "These states are calculated without spin–orbit coupling, which would split Ba 5p."], "caution": "The crystal's structure or ground state is in some doubt; see the notes after the results.", "values": {"filled_shells": {"Ba 5p": {"electrons_per_atom": 6.0, "centre_eV": -13.86, "lower_mark_eV": -14.3, "upper_mark_eV": -12.8}, "Cu 3d": {"electrons_per_atom": 9.8, "centre_eV": -3.17, "lower_mark_eV": -4.0, "upper_mark_eV": -2.0}, "Zn 3d": {"electrons_per_atom": 10.0, "centre_eV": -7.66, "lower_mark_eV": -7.9, "upper_mark_eV": -7.3}, "P 3p": {"electrons_per_atom": 4.7, "centre_eV": -2.93, "lower_mark_eV": -5.5, "upper_mark_eV": -1.3}}, "states_at_the_fermi_level_per_eV_per_atom": 0.063, "mean_states_per_eV_per_atom_in_ranges_from_the_fermi_level": {"−1.5 to 0 eV": 0.29, "−0.3 to 0 eV": 0.048, "0 to 0.3 eV": 0.1, "0 to 1.5 eV": 0.33}, "shares_at_the_fermi_level_percent": {"Ba 5d": 58, "P 3p": 22, "Cu 3d": 8, "the rest": 12}, "states_at_the_fermi_level_per_eV_per_atom_of_its_element": {"Ba 5d": 0.13, "Cu 3d": 0.028, "Zn 3d": 0.001, "P 3p": 0.038}}, "structure": {"cell": {"a": 4.171, "c": 16.635}, "sites": [["Ba", "1a", 0, 0, 0], ["Ba", "2c", 0, 0, 0.2772], ["Cu", "2d", "1/3", "2/3", 0.1389], ["Zn", "2d", "1/3", "2/3", 0.5554], ["P", "2d", "1/3", "2/3", 0.4054], ["P", "2d", "1/3", "2/3", 0.8615]], "relaxed_in": "r²SCAN", "starting_structure": "a calculated one from the Open Quantum Materials Database"}, "ground_state": {"method": "r²SCAN", "program": "our DFT code", "energy_above_hull_meV_per_atom": 20, "magnetic_order": "none"}, "notes_on_the_results": {"notes": ["Within 1.5 eV of the Fermi level the density of states, per eV and atom and averaged over about 0.1 eV, is highest (1.02) at the lower end of that range. Within 1.5 eV of the Fermi level it is lowest (0.038) at −0.10 eV.", "The remaining notes are on the crystal's structure and ground state.", "The ground state's bands, in r²SCAN, touch or overlap only slightly, and that functional can close a real gap."]}, "run_times": {"this_property": ["Our DFT code, r²SCAN single point with density of states, 2 runs (11 atoms, 300 k-points, 1,296-point k-mesh for the density of states): 18 to 23 s each on 16 vCPUs (AMD EPYC).", "Of these, the runs added for the analysis of the shells (methods run: r²SCAN) used 6.1 vCPU-minutes.", "Of these, the runs added for the analysis of the Fermi level (methods run: r²SCAN) used 4.8 vCPU-minutes.", "A calculation may also rest on runs that weren't added for it."]}}